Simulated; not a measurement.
{"formula": "Sc8C4N", "space_group": "R-3m", "property": "orbital make-up of the electronic states", "method": {"name": "r²SCAN, with Löwdin's projections of the states", "program": "our DFT code", "known_error": "In our tests on 61 crystals, our DFT code and VASP agreed within 0.05 eV on a centre and 1 point on a share nine times in ten, but another choice of orbitals often changes a share by 10 to 60% of itself, and typically moves a centre by 0.1 eV, or by 0.3 for an early metal's d and 0.7 for a metal's p."}, "notes": ["Our DFT code projects the states on free atoms' orbitals, made orthogonal by Löwdin's method, and our own script averages over energy, so counts and shares are approximate.", "A shell's centre is the mean energy of the middle 80% of its filled states, over all its element's atoms, and its marks are the means around their 10% and 90% points. Its count includes its share of the bonds, so a formally empty shell has one too.", "What a shell has below the lowest energy that is counted, as in the 2s bands of N, O and F, is left out, so its count can be short.", "Energies are from the Fermi level, and states are counted down to −12 eV. A shell may have gaps between its marks, so its centre is a mean and needn't be a level. Weight in a distant band can pull a mark far out, and the centre too.", "Densities of states are of both spins, and are converged to about 5%, except beside narrow peaks and in dips. Those at the Fermi level are averaged over about 0.1 eV, so beside a steep edge they take in its tail.", "The rest of the states lies in shells that aren't named, such as most elements' outer s, or in no orbital, as between the atoms. Most metals' empty p shells aren't projected on, so their neighbours' counts and shares take in part of that weight.", "The d shell of Sc is wide enough to take in part of the neighbours' states, so its weight in the filled states and at the Fermi level can be too high.", "The remaining notes are on the crystal's structure and ground state.", "r²SCAN can give a metal moments that are too large, or that the real one lacks, and can choose the wrong order."], "structure": {"cell": {"a": 6.624, "c": 16.251}, "sites": [["Sc", "6c", 0, 0, 0.2607], ["Sc", "18h", 0.1608, 0.8392, 0.589], ["C", "3a", 0, 0, 0], ["C", "9e", 0.5, 0, 0], ["N", "3b", 0, 0, 0.5]], "relaxed_in": "r²SCAN", "starting_structure": "a calculated one from the Alexandria database"}, "values": {"filled_shells": {"Sc 3d": {"electrons_per_atom": 1.7, "centre_eV": -2.07, "lower_mark_eV": -6.5, "upper_mark_eV": -0.5}, "C 2p": {"electrons_per_atom": 3.5, "centre_eV": -2.11, "lower_mark_eV": -3.5, "upper_mark_eV": -1.0}, "N 2p": {"electrons_per_atom": 4.3, "centre_eV": -3.12, "lower_mark_eV": -4.0, "upper_mark_eV": -1.8}}, "states_at_the_fermi_level_per_eV_per_atom": 0.21, "mean_states_per_eV_per_atom_in_ranges_from_the_fermi_level": {"−1.5 to 0 eV": 0.48, "−0.3 to 0 eV": 0.23, "0 to 0.3 eV": 0.43, "0 to 1.5 eV": 0.48}, "shares_at_the_fermi_level_percent": {"Sc 3d": 76, "C 2p": 8, "N 2p": 1, "the rest": 16}, "states_at_the_fermi_level_per_eV_per_atom_of_its_element": {"Sc 3d": 0.25, "C 2p": 0.051, "N 2p": 0.022}}, "ground_state": {"method": "r²SCAN", "program": "our DFT code", "energy_above_hull_meV_per_atom": 36, "magnetic_order": "ferromagnetic"}, "notes_on_the_results": {"notes": ["Within 1.5 eV of the Fermi level the density of states, per eV and atom and averaged over about 0.1 eV, is highest (0.87) at −0.55 eV. It stays above half of that from −1.08 to −0.43 eV. Within 1.5 eV of the Fermi level it is lowest (0.17) at −0.30 eV."]}, "run_times": {"this_property": ["Our DFT code, r²SCAN single point with density of states (13 atoms, 7×7×7 k-mesh, 12×12×12 k-mesh for the density of states, spin-polarised): 33 s on 16 vCPUs (AMD EPYC)."]}}